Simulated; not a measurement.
{"formula": "YGa3", "space_group": "P6_3/mmc", "property": "Bader charges", "method": {"name": "r²SCAN, with Bader's analysis of the density", "program": "our DFT code", "known_error": "In our tests on over 100 crystals, our DFT code's and VASP's mean charges of an element differed by 0.01 e in the median, and by about 0.3 e at most, in perchlorates, where our DFT code's match a calculation with all the electrons."}, "notes": ["A Bader charge is not an oxidation state: in a salt it's usually smaller, and in an alloy it also counts how the atoms share the space.", "Our own script averages the atoms' charges, and gives any maximum of the density on a bond between two like atoms of a non-metal or metalloid to those atoms.", "Electrons between the atoms, as in an electride, count as an atom's unless the density has a maximum there."], "values": {"mean_charges_e": {"Y": 1.58, "Ga": -0.53}, "mean_basin_volumes_Å3": {"Y": 16.2, "Ga": 20.2}}, "structure": {"cell": {"a": 6.282, "c": 4.488}, "sites": [["Y", "2c", "1/3", "2/3", 0.25], ["Ga", "6h", 0.8553, 0.7106, 0.25]], "relaxed_in": "r²SCAN", "starting_structure": "a calculated one from the Materials Project"}, "ground_state": {"method": "r²SCAN", "program": "our DFT code", "energy_above_hull_meV_per_atom": 8, "magnetic_order": "none"}, "run_times": {"this_property": ["Our DFT code, r²SCAN single point with Bader charges (8 atoms, 704 k-points): 23 s on 4 vCPUs (Intel Xeon)."]}}